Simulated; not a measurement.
{"formula": "Ag2(PF6)F2", "space_group": "P-3m1", "property": "relaxed structure and formation energy", "method": {"name": "r²SCAN", "program": "dft", "known_error": "On oxides and halides in our tests, it missed measured formation enthalpies by 0.07 eV per atom and volumes by 1% on average. Its competing phases and elements may have used any of our builds. Put on one zero, their energies agreed within 0.13 meV per atom in nine of ten, but about one magnetic run in fifty ended in another state."}, "notes": ["A learned potential took the relaxation's first steps, and DFT finished it. No distortion of lower symmetry was looked for, except any that an order of spins or orbitals brings, so the crystal may be unstable against one.", "The hull is built from a list of measured and predicted phases of these elements, in the same method. Most of those were relaxed by a learned potential and then loosely by DFT, which in a few left the potential's cell as it was.", "In our tests the cohesive energies of 22 transition metals missed by 0.4 eV per atom on average, and a compound carries its elements' errors in proportion.", "The states at the Fermi level are averaged over about 0.1 eV.", "A label such as F1 counts that element's sites, in the structure's order.", "The formation energy is relative to fcc Ag, black P (measured enthalpies usually start from red P or else from white P, which lies higher) and F₂ molecules.", "Our list of phases has no other structure of this formula, so none was compared.", "Without a U, r²SCAN can turn an insulating oxide or halide with moments into a metal.", "r²SCAN can give a metal moments that are too large, or that the real one lacks, and can choose the wrong order."], "caution": "Some of these results are doubtful; see the notes after them.", "values": {"formation_energy_eV_per_atom": -2.066, "energy_above_hull_meV_per_atom": 78, "cohesive_energy_eV_per_atom": 3.54, "band_gap_eV": 0.0, "states_at_fermi_level_per_eV_per_atom": 0.08, "unenhanced_sommerfeld_coefficient_mJ_per_K2_per_mol_of_atoms": 0.19, "density_g_per_cm3": 4.32, "volume_Å3_per_atom": 13.94, "magnetic_order": "antiferromagnetic", "kind_of_order_is_decided_in_this_method": false, "net_moment_μB_per_formula_unit": 0.0, "dimensions_of_bonding": 3, "is_polar": false, "nearest_neighbours_Å": {"P–F": 1.61, "Ag–F": 2.1}, "neighbours": {"Ag": "5 F (1 at 2.10, 1 at 2.11 and 3 at 2.42 Å, the nearest two 180° apart) [AgF₅ trigonal bipyramid]", "P": "6 F at 1.61 Å", "F1": "2 Ag at 2.10 and 2.11 Å (180° apart)", "F2": "1 P at 1.61 Å and 1 Ag at 2.42 Å (P–F–Ag 145°)"}, "lowest_mixture_of_other_formulas": [{"formula": "AgPF6", "space_group": "R-3", "share_of_atoms": 0.727, "formation_energy_eV_per_atom": -2.451, "structure_is_from": "Alexandria"}, {"formula": "AgF2", "space_group": "Pbca", "share_of_atoms": 0.273, "formation_energy_eV_per_atom": -1.328, "structure_is_from": "the Materials Project"}], "energy_above_that_mixture_meV_per_atom": 78}, "structure": {"cell": {"a": 6.485, "c": 4.21}, "sites": [["Ag", "2d", "1/3", "2/3", 0.2222], ["P", "1a", 0, 0, 0], ["F", "2d", "1/3", "2/3", 0.722], ["F", "6i", 0.1175, 0.8825, 0.2208]], "relaxed_in": "r²SCAN", "before_relaxation": {"source": "a calculated one from the Alexandria database", "space_group": "P-3m1", "cell": {"a": 6.64, "c": 4.273}, "sites": [["Ag", "2d", "1/3", "2/3", 0.2149], ["P", "1a", 0, 0, 0], ["F", "2d", "1/3", "2/3", 0.7148], ["F", "6i", 0.1165, 0.8835, 0.2201]]}}, "notes_on_the_results": {"notes": ["Through its 5 F, Ag shares corners with 2 Ag (Ag–F–Ag 180°) and 3 P. Through its 6 F, P shares corners with 6 Ag.", "The magnetic order is undecided, since the lowest states are too close to rank with confidence.", "Its Fermi level lies about 0.6 eV below a gap of about 2.5 eV, with 2 holes between them for every 22 atoms."]}, "run_times": {"relaxation_and_ground_state": ["The learned potential PET-MAD, first guess at the structure, which DFT may not use (11 atoms): 11 s on 4 vCPUs (AMD EPYC).", "r²SCAN single point, 6 runs (11 atoms): from 6 s (200 k-points, light settings) to 15 s (200 k-points, spin-polarised, light settings) on 4 vCPUs (AMD EPYC), summing to 63 s.", "r²SCAN single point, 8 runs (spin-polarised): from 7 s (22 atoms, 100 k-points, light settings) to 30 s (22 atoms, 384 k-points) on 16 vCPUs (AMD EPYC), summing to 1.8 min.", "r²SCAN relaxation (11 atoms, 252 k-points, spin-polarised, 6 steps): 14 s on 16 vCPUs (AMD EPYC).", "r²SCAN single point with band energies (22 atoms, 384 k-points, bands at 220 k-points, spin-polarised): 39 s on 16 vCPUs (AMD EPYC).", "Together these used 48 vCPU-minutes."]}}